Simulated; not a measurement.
{"formula": "CsInGeCl6", "space_group": "P312", "property": "refractive index and optical absorption", "method": {"name": "r²SCAN+rVV10 by independent particles, moved to HSE06's gap, without excitons, local fields, phonons or spin–orbit coupling", "program": "dft", "known_error": "In our tests on 54 crystals with direct gaps over 1.2 eV, it missed the refractive index measured below the gap by 3% on average, while Abbe numbers were about a quarter too high, and absorption near the edge was often only half the measured."}, "notes": ["The onsets share the error of HSE06's gap. In our tests on 31 oxides and halides of Zn, Cd, Ga, In, Ge, Sn or Sb, HSE06's gap was nearly always narrower than the measured one, by 0.55 eV on average.", "The remaining notes are on the crystal's structure and ground state.", "The gap of a halide in r²SCAN+rVV10 is typically 25 to 35% too narrow, by our tests."], "values": {"refractive_index_at_long_wavelengths": 1.78, "electronic_permittivity": 3.15, "refractive_index_at_589_nm": 1.82, "refractive_index_at_589_nm_by_polarisation": {"across c": 1.83, "along c": 1.8}, "birefringence_at_long_wavelengths": 0.022, "birefringence_at_589_nm": 0.025, "abbe_number": 25, "onset_of_direct_absorption_at_1_per_μm_eV": 4.16, "onset_above_band_gap_eV": 0.22, "onset_of_direct_absorption_at_10_per_μm_eV": 5.15, "direct_absorption_at_589_nm_per_μm": 0, "efficiency_of_an_ideal_solar_cell_0.5_μm_thick_by_direct_absorption_percent": 0.0}, "structure": {"cell": {"a": 6.735, "c": 7.683}, "sites": [["Cs", "1a", 0, 0, 0], ["In", "1d", "1/3", "2/3", 0.5], ["Ge", "1f", "2/3", "1/3", 0.5], ["Cl", "6l", 0.0156, 0.376, 0.3078]], "relaxed_in": "r²SCAN+rVV10", "starting_structure": "a calculated one from the Alexandria database"}, "ground_state": {"method": "r²SCAN+rVV10", "program": "dft", "energy_above_hull_meV_per_atom": 63, "magnetic_order": "none"}, "notes_on_the_results": {"notes": ["Every transition is moved up by 0.68 eV, which makes the least direct gap 4.14 eV, as in HSE06. The band gap in HSE06 is 3.94 eV, and without phonons nothing is absorbed between the two.", "The transition across r²SCAN+rVV10's least direct gap, at Γ, is forbidden or nearly so: its Kane energy 2|p|²/m is under 0.01 eV. The first transition at that point whose mean Kane energy is 1 eV or more lies 1.33 eV higher.", "Some polarisation reaches 1 per μm at 4.15 eV, and at 4.24 eV all of them do, a spread of 0.09 eV. By axis, it is first reached at 4.15 eV across c and 4.24 eV along c.", "Up to 11 eV, the mean ε₂, smoothed by 0.1 eV, has peaks of 5.6 at 5.5 eV, 5.8 at 7.2 eV and 3.1 at 9.6 eV."]}, "run_times": {"this_property": ["HSE06 single point with band energies (9 atoms, 3×3×3 k-mesh, bands at 6 k-points): 41 s on 16 vCPUs (Intel Xeon).", "r²SCAN+rVV10 single point with independent-particle optics (9 atoms, 81 k-points, 92 bands, k·p interpolation between the k-points): 58 s on 4 vCPUs (Intel Xeon).", "r²SCAN+rVV10 single point with independent-particle optics (9 atoms, 81 k-points, 1 k-point for the optics, 22 empty bands): 43 s on 4 vCPUs (Intel Xeon).", "Together these used 18 vCPU-minutes."]}}